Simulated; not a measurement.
{"formula": "Y5Sc", "space_group": "Cm", "property": "electric field gradients and quadrupole couplings", "method": {"name": "r²SCAN", "program": "dft", "known_error": "In our tests on 74 crystals, none a known magnet or with a U, 83 quadrupole couplings lay typically 10% from the measured ones, but small ones can be far off, and in four salts with nearly degenerate d orbitals Fe's Mössbauer splittings were mostly 1.6 to 3 times too large."}, "notes": ["The gradients are for atoms at rest. Vzz is the tensor's principal value of largest size. A coupling is the size of eQVzz/h, for the isotope's tabulated quadrupole moment Q (Stone, IAEA, INDC(NDS)-0833, 2021). A site's number counts its element's sites in the structure's order.", "The gradients are those of the magnetic state, whose order, uneven filling of the orbitals or slight distortion can give a site a gradient or an asymmetry that the structure's symmetry forbids. Where it makes a site's atoms differ, the largest is given. An NQR line leaves out the hyperfine field of that order, which would split it.", "The remaining notes are on the crystal's structure and ground state.", "r²SCAN can give a metal moments that are too large, or that the real one lacks, and can choose the wrong order."], "caution": "Some of these results are doubtful; see the notes after them.", "structure": {"cell": {"a": 13.143, "b": 3.591, "c": 8.481, "beta": 104.87}, "sites": [["Y", "2a", 0, 0, 0], ["Y", "2a", 0.0523, 0, 0.6166], ["Y", "2a", 0.3264, 0, 0.6754], ["Y", "2a", 0.3813, 0, 0.2729], ["Y", "2a", 0.6615, 0, 0.3333], ["Sc", "2a", 0.7191, 0, 0.949]], "relaxed_in": "r²SCAN", "starting_structure": "a calculated one from the Alexandria database"}, "values": {"sites": {"Y1": {"Vzz_1e21_V_per_m2": 0.91, "asymmetry": 0.31}, "Y2": {"Vzz_1e21_V_per_m2": 1.2, "asymmetry": 0.14}, "Y3": {"Vzz_1e21_V_per_m2": 0.67, "asymmetry": 0.56}, "Y4": {"Vzz_1e21_V_per_m2": -0.79, "asymmetry": 0.93}, "Y5": {"Vzz_1e21_V_per_m2": 0.83, "asymmetry": 0.26}, "Sc": {"Vzz_1e21_V_per_m2": -0.35, "asymmetry": 0.71, "Vzz_axis": "at 70° to its shortest bond (to Y)", "isotope": "45Sc", "quadrupole_coupling_size_MHz": 1.85, "highest_NQR_line_MHz": 0.375}}}, "ground_state": {"method": "r²SCAN", "program": "dft", "energy_above_hull_meV_per_atom": 24, "magnetic_order": "ferromagnetic", "kind_of_order_is_decided_in_this_method": false}, "notes_on_the_results": {"notes": ["At Y1, Y2, Y3, Y4 and Y5, a coarser mesh of k-points may change the gradient by up to a quarter, or by 0.04 × 10²¹ V/m² where it is small.", "Where the asymmetry is near 1, Vzz's sign and axis say little.", "The remaining notes are on the crystal's structure and ground state.", "The magnetic order is undecided, since the lowest states are too close to rank with confidence."]}, "run_times": {"this_property": ["r²SCAN single point with electric field gradients, 2 runs (6 atoms, spin-polarised): 82 s (960 k-points) and 3.2 min (2,304 k-points) on 16 vCPUs (AMD EPYC)."]}}